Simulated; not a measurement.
{"formula": "Ag4SbS5", "space_group": "I4/m", "property": "optical response and colour of a metal", "method": {"name": "r²SCAN", "program": "dft", "known_error": "In our tests on 21 metals, its reflectance near 633 nm missed the measured one by 4 percentage points in the median, but by 19 to 28 in copper, TiN and AuAl₂, and in an earlier test by 38 in VN."}, "notes": ["The spectrum is that of independent particles, without local fields or spin–orbit coupling. The free electrons' damping isn't calculated, but taken as 0.1 eV. The transitions between bands are smeared by 0.1 eV, and their lifetimes, which would smooth peaks and dips, are left out.", "A reflectance is a flat surface's at normal incidence, and the colour is that of its mirror reflection in daylight. They and ε are means over polarisations. The film is free-standing and has that mean ε, and the sunlight is AM1.5G. The sphere is far smaller than the wavelength, and a value for a range is a mean over photon energy. The dip is the lowest clear local minimum from 390 to 750 nm, and its place is only rough.", "r²SCAN puts the filled d bands of Ag too high, so any transitions from them begin too low, in a true metal by some tenths of an eV.", "The lowest plasmon is taken as the first energy at which ε₁ rises through zero with an ε₂ under 2, or under 5 if that zero is sharp. The strongest peak of energy loss can lie far higher. Over 8 eV ε₁ often grazes zero, so the plasmon can be many eV wide, and another zero could have counted. Its energy hasn't been tested against measurement."], "structure": {"cell": {"a": 8.567, "c": 5.261}, "sites": [["Ag", "8h", 0.2047, 0.3961, 0], ["Sb", "2a", 0, 0, 0], ["S", "2b", 0, 0, 0.5], ["S", "8h", 0.0798, 0.7083, 0]], "relaxed_in": "r²SCAN", "starting_structure": "a calculated one from the Alexandria database"}, "values": {"unscreened_plasma_energy_of_free_electrons_eV": 3.43, "least_unscreened_plasma_energy_over_polarisations_eV": 2.43, "polarisation_of_plasmon_and_onset": "along c", "lowest_plasmon_eV": 17.41, "interband_onset_eV": null, "reflectance_percent": {"450 nm": 29, "550 nm": 23, "633 nm": 30, "650 nm": 31}, "permittivity_at_633_nm": {"ε1": 1.3, "ε2": 5.8}, "dip_in_reflectance": {"wavelength_nm": 540, "reflectance_percent": 23}, "interband_ε2": {"0.5 eV": 51, "0.75 eV": 53, "1 eV": 20, "1.25 eV": 6.5, "1.5 eV": 5.7, "2 eV": 5.5, "3 eV": 5.7, "5 eV": 9.2}, "colour_CIELAB": {"L*": 58, "a*": 7, "b*": -5, "C*": 9}, "sunlight_absorbed_by_an_opaque_piece_percent": 52, "daylight_through_a_10_nm_film_percent": 59, "width_of_hyperbolic_range_eV": 0.0, "absorption_of_a_small_sphere_in_water_um2_per_um3": {"400 to 700 nm": 18, "700 to 1350 nm": 15}, "mean_interband_ε2_from_800_to_2500_nm": 27}, "ground_state": {"method": "r²SCAN", "program": "dft", "energy_above_hull_meV_per_atom": 58, "magnetic_order": "none"}, "notes_on_the_results": {"notes": ["The free electrons' plasma energy is 3.43 eV (2.4 across c and 4.8 along c). The plasmon is given for light polarised along c, where the crystal conducts best. That polarisation's ε₁ first rises through zero at 2.04 eV, but with an ε₂ of 5.5 that is too damped to count as a plasmon. The lowest zero that is sharp, or has little loss, is the plasmon at 17.41 eV.", "Up to 8 eV, the mean ε₂ of the transitions between bands has local peaks of 61 at 0.6 eV and 10 at 4.8 eV. For light polarised along c, the ε₂ of the transitions between bands is already over 1 at 0.3 eV, the lowest energy that is looked at, so no onset is given. A clear window, in which it stays under 1 just above the plasmon, is looked for only where the plasmon lies under 5 eV.", "At 633 nm, by axis, ε is 2.4 + 5.7i across c and −0.68 + 6.0i along c. Depending on the polarisation, it reflects 27% across c and 36% along c, a contrast of 10 points by the unrounded values.", "Between 0.5 and 5 eV, a small sphere of it in water absorbs with its most prominent peak at 1.53 eV, where its cross-section for each volume is 27 μm² per μm³ and ε is −2.3 + 5.3i for the polarisation that absorbs most. By 5 eV that cross-section has risen further, to 48. The sphere's plasmon needs ε₁ near −3.5 and a small ε₂.", "From 4.96 eV to 5.44 eV, ε₁ is negative for one polarisation and positive for another, and that is the widest of several such stretches. But to count as hyperbolic it has to be larger in size than ε₂ in both, and no such range is 0.05 eV wide. Within that stretch it comes nearest at 5.34 eV, where ε is −0.85 + 8.5i across c and 0.97 + 9.0i along c."]}, "run_times": {"this_property": ["r²SCAN single point with independent-particle optics (10 atoms, 320 k-points, 80-point k-mesh for the optics, 119 bands, k·p interpolation between the k-points): 74 s on 4 vCPUs (Intel Xeon)."]}}